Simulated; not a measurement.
{"formula": "CaRh2Ge2", "space_group": "I4/mmm", "property": "Raman spectrum", "method": {"name": "harmonic modes at Γ, from force constants by perturbation theory in r²SCAN", "program": "The DFT code, with our own scripts for the modes and their symmetries", "known_error": "In our tests on 8 metals, half of 23 measured Raman lines were met within 2.1%, but three were 13 to 15% off."}, "notes": ["Only a few kinds of bond are examined in naming a mode's motion, so it may also stretch others.", "The lines' areas aren't calculated.", "The k-points can move a metal's low modes far: in our tests a denser mesh raised one by half in one metal, and made a large imaginary one real in another."], "caution": "Some of these results are doubtful; see the notes after them.", "structure": {"cell": {"a": 4.143, "c": 10.41}, "sites": [["Ca", "2a", 0, 0, 0], ["Rh", "4d", 0, 0.5, 0.25], ["Ge", "4e", 0, 0, 0.3733]], "relaxed_in": "r²SCAN", "starting_structure": "a calculated one from the Materials Project"}, "values": {"lines_allowed_by_symmetry": 4, "strongest_line_cm-1": null, "strongest_line_percent_of_area": null, "strongest_line_efficiency_1e-9_per_cm_per_sr": null, "total_efficiency_1e-9_per_cm_per_sr": null, "lines": [{"frequency_cm-1": 147, "symmetry": "Eg", "kinetic_energy_and_motion": "Ge 62%, Rh 38%"}, {"frequency_cm-1": 158, "symmetry": "B1g", "kinetic_energy_and_motion": "Rh 100%"}, {"frequency_cm-1": 252, "symmetry": "A1g", "kinetic_energy_and_motion": "Ge 100%"}, {"frequency_cm-1": 266, "symmetry": "Eg", "kinetic_energy_and_motion": "Rh 62%, Ge 38%; stretches Rh–Ge"}], "optical_modes_by_where_symmetry_allows_them": {"Raman": "A1g + B1g + 2Eg", "infrared": "2A2u + 2Eu"}}, "ground_state": {"method": "r²SCAN", "program": "dft", "energy_above_hull_meV_per_atom": 0, "magnetic_order": "none"}, "notes_on_the_results": {"notes": ["In r²SCAN the crystal has no gap, so any laser would be in resonance.", "A separate calculation of its harmonic spectrum, by frozen waves, found no imaginary mode at its own wavevectors."]}, "run_times": {"this_property": ["r²SCAN DFPT Γ-point phonons with their ground state (5 atoms, 972 k-points): 2.1 min on 16 vCPUs (AMD EPYC)."]}}